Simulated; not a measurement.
{"formula": "C17H16Cl3N3O", "space_group": "P-1", "property": "Bader charges", "method": {"name": "r²SCAN+rVV10, with Bader's analysis of the density", "program": "our DFT code", "known_error": "In our tests on over 100 crystals, our DFT code's and VASP's mean charges of an element differed by 0.01 e in the median, and by about 0.3 e at most, in perchlorates, where our DFT code's match a calculation with all the electrons."}, "notes": ["Sites are numbered by element in the order of the structure's list, and are given only where an element's atoms differ by 0.05 e or more.", "A Bader charge is not an oxidation state: in a salt it's usually smaller, and in an alloy it also counts how the atoms share the space.", "Our own script averages the atoms' charges, and gives any maximum of the density on a bond between two like atoms of a non-metal or metalloid to those atoms.", "The remaining notes are on the crystal's structure and ground state.", "In a crystal of molecules, the gap in r²SCAN+rVV10 was typically 35 to 45% narrower than by G₀W₀ in our tests."], "structure": {"cell": {"a": 7.574, "b": 9.299, "c": 12.61, "alpha": 94.75, "beta": 92.74, "gamma": 107.6}, "sites": [["C", "2i", 0.0006, 0.2018, 0.0648], ["C", "2i", 0.0831, 0.6346, 0.3237], ["C", "2i", 0.0953, 0.4898, 0.3218], ["C", "2i", 0.1384, 0.7214, 0.2391], ["C", "2i", 0.1481, 0.4214, 0.2301], ["C", "2i", 0.1482, 0.3049, 0.0061], ["C", "2i", 0.166, 0.2703, 0.2375], ["C", "2i", 0.1858, 0.5019, 0.1384], ["C", "2i", 0.1905, 0.6551, 0.149], ["C", "2i", 0.2002, 0.1083, 0.3829], ["C", "2i", 0.2655, 0.2404, 0.3318], ["C", "2i", 0.2993, 0.0878, 0.4729], ["C", "2i", 0.3257, 0.3342, 0.8501], ["C", "2i", 0.4319, 0.3498, 0.3724], ["C", "2i", 0.4656, 0.1964, 0.5119], ["C", "2i", 0.4679, 0.673, 0.539], ["C", "2i", 0.4744, 0.9484, 0.8406], ["H", "2i", 0.0733, 0.904, 0.9831], ["H", "2i", 0.0581, 0.4256, 0.3895], ["H", "2i", 0.0707, 0.0234, 0.3533], ["H", "2i", 0.0954, 0.7388, 0.9075], ["H", "2i", 0.1048, 0.1411, 0.8842], ["H", "2i", 0.1353, 0.8373, 0.2431], ["H", "2i", 0.2323, 0.7191, 0.0815], ["H", "2i", 0.2466, -0.014, 0.5124], ["H", "2i", 0.2707, 0.4184, 0.8166], ["H", "2i", 0.3522, 0.2601, 0.7854], ["H", "2i", 0.3381, 0.588, 0.5097], ["H", "2i", 0.3877, 0.0166, 0.1881], ["H", "2i", 0.4546, 0.3948, 0.8978], ["H", "2i", 0.4834, 0.4524, 0.3333], ["H", "2i", 0.4572, 0.8215, 0.4183], ["H", "2i", 0.4531, 0.0299, 0.9017], ["O", "2i", 0.108, 0.0279, 0.1531], ["N", "2i", 0.0943, 0.1636, 0.1585], ["N", "2i", 0.1944, 0.2427, 0.9164], ["N", "2i", 0.2278, 0.4465, 0.0415], ["Cl", "2i", 0.0094, 0.2906, 0.5692], ["Cl", "2i", 0.3081, 0.9274, 0.7314], ["Cl", "2i", 0.4506, 0.7749, 0.8973]], "relaxed_in": "r²SCAN+rVV10", "starting_structure": "a measured one from the Crystallography Open Database"}, "values": {"mean_charges_e": {"C": 0.17, "H": 0.11, "O": -0.66, "N": -1.08, "Cl": -0.25}, "charges_of_unlike_sites_e": {"C1": 0.27, "C2": 0.03, "C3": 0.01, "C4": -0.01, "C5": -0.01, "C6": 1.28, "C7": 0.55, "C8": 0.5, "C9": -0.03, "C10": -0.03, "C11": -0.01, "C12": -0.03, "C13": 0.34, "C14": -0.03, "C15": -0.03, "C16": -0.02, "C17": 0.2, "H1": 0.11, "H2": 0.09, "H3": 0.07, "H4": 0.1, "H5": 0.49, "H6": 0.1, "H7": 0.06, "H8": 0.06, "H9": 0.04, "H10": 0.04, "H11": 0.06, "H12": 0.17, "H13": 0.08, "H14": 0.06, "H15": 0.06, "H16": 0.11, "N1": -0.6, "N2": -1.31, "N3": -1.33}, "mean_basin_volumes_Å3": {"C": 10.0, "H": 6.2, "O": 14.4, "N": 12.8, "Cl": 30.8}}, "ground_state": {"method": "r²SCAN+rVV10", "program": "our DFT code", "energy_above_hull_meV_per_atom": 343, "magnetic_order": "none"}, "notes_on_the_results": {"notes": ["The remaining notes are on the crystal's structure and ground state.", "Its volume ends 5% smaller than in the measured structure from which it began. The calculation leaves out thermal and zero-point expansion."]}, "run_times": {"this_property": ["Our DFT code, r²SCAN+rVV10 single point with Bader charges (80 atoms, 60 k-points): 75 s on 16 vCPUs (Intel Xeon)."]}}